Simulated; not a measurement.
{"formula": "La2Rh4ZnSb3", "space_group": "P-4m2", "property": "electric field gradients and quadrupole couplings", "method": {"name": "r²SCAN", "program": "dft", "known_error": "In our tests on 74 crystals, none a known magnet or with a U, 83 quadrupole couplings lay typically 10% from the measured ones, but small ones can be far off, and in four salts with nearly degenerate d orbitals Fe's Mössbauer splittings were mostly 1.6 to 3 times too large."}, "notes": ["The gradients are for atoms at rest. Vzz is the tensor's principal value of largest size. A coupling is the size of eQVzz/h, for the isotope's tabulated quadrupole moment Q (Stone, IAEA, INDC(NDS)-0833, 2021). A site's number counts its element's sites in the structure's order.", "Spin–orbit coupling is left out, which can move the gradients at and beside Sb. In our tests it moved some heavy elements' by next to nothing, and Bi's in Bi₂Se₃ by over half.", "The gradients are those of the magnetic state, whose order, uneven filling of the orbitals or slight distortion can give a site a gradient or an asymmetry that the structure's symmetry forbids. Where it makes a site's atoms differ, the largest is given. An NQR line leaves out the hyperfine field of that order, which would split it.", "The remaining notes are on the crystal's structure and ground state.", "The magnetic orders were compared without spin–orbit coupling, which is strong on Rh, and can change which is lowest."], "caution": "Some of these results are doubtful; see the notes after them.", "values": {"sites": {"La": {"Vzz_1e21_V_per_m2": -1.84, "asymmetry": 0.1, "isotope": "139La", "quadrupole_coupling_size_MHz": 9.18, "highest_NQR_line_MHz": 1.97}, "Rh1": {"Vzz_1e21_V_per_m2": -4.36, "asymmetry": 0.0}, "Rh2": {"Vzz_1e21_V_per_m2": -2.79, "asymmetry": 0.0}, "Rh3": {"Vzz_1e21_V_per_m2": 9.24, "asymmetry": 0.43}, "Zn": {"Vzz_1e21_V_per_m2": 2.54, "asymmetry": 0.0, "isotope": "67Zn", "quadrupole_coupling_size_MHz": 7.49, "highest_NQR_line_MHz": 2.25}, "Sb1": {"Vzz_1e21_V_per_m2": -4.54, "asymmetry": 0.0, "Vzz_axis": "along c", "isotope": "121Sb", "quadrupole_coupling_size_MHz": 59.6, "highest_NQR_line_MHz": 17.9}, "Sb2": {"Vzz_1e21_V_per_m2": -4.32, "asymmetry": 0.46, "Vzz_axis": "along c (towards a neighbouring Rh)", "isotope": "121Sb", "quadrupole_coupling_size_MHz": 56.7, "highest_NQR_line_MHz": 16.4}}}, "structure": {"cell": {"a": 4.453, "c": 10.568}, "sites": [["La", "2g", 0, 0.5, 0.2553], ["Rh", "1a", 0, 0, 0], ["Rh", "1b", 0.5, 0.5, 0], ["Rh", "2g", 0, 0.5, 0.6225], ["Zn", "1c", 0.5, 0.5, 0.5], ["Sb", "1d", 0, 0, 0.5], ["Sb", "2g", 0, 0.5, 0.866]], "relaxed_in": "r²SCAN", "starting_structure": "a calculated one from the Alexandria database"}, "ground_state": {"method": "r²SCAN", "program": "dft", "energy_above_hull_meV_per_atom": 0, "magnetic_order": "antiferromagnetic", "kind_of_order_is_decided_in_this_method": false}, "notes_on_the_results": {"notes": ["By Löwdin's projections, Sb1's p orbital along the axis of Vzz holds 1.19 electrons, and the two across it 1.23 each on average; Sb2's p orbital along the axis of Vzz holds 1.15 electrons, and the two across it 1.15 each on average. These counts move charge from anions to cations, so they compare only between sites with like neighbours, and to about 0.03 electron. In our tests an imbalance of under 0.2 electron followed the gradient poorly.", "At La, Rh1, Rh2, Rh3 and Zn, a coarser mesh of k-points may change the gradient by up to a quarter, or by 0.04 × 10²¹ V/m² where it is small.", "The remaining notes are on the crystal's structure and ground state.", "The magnetic order is undecided, since the lowest states are too close to rank with confidence. DFT often gives a metal weak moments that the real one lacks, so this one's may not be real."]}, "run_times": {"this_property": ["r²SCAN single point with electric field gradients, 2 runs (20 atoms, spin-polarised): 76 s (256 k-points) and 1.9 min (484 k-points) on 16 vCPUs (AMD EPYC).", "r²SCAN single point (20 atoms, 256 k-points, spin-polarised): 1.7 min on 16 vCPUs (AMD EPYC).", "Together these used 78 vCPU-minutes."]}}